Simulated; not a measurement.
{"formula": "KBa2Br5", "space_group": "Immm", "property": "refractive index and optical absorption", "method": {"name": "r²SCAN+rVV10 by independent particles, moved to HSE06's gap, without excitons, local fields, phonons or spin–orbit coupling", "program": "dft", "known_error": "In our tests on 54 crystals with direct gaps over 1.2 eV, it missed the refractive index measured below the gap by 3% on average, while Abbe numbers were about a quarter too high, and absorption near the edge was often only half the measured."}, "notes": ["The onsets rest on HSE06's gap, which is too narrow in such halides, and leave out excitons, which lower a real edge and so take back part of that error. In our tests on five, that gap lay from 1.5 eV under the measured edge of absorption to 0.3 above it.", "The remaining notes are on the crystal's structure and ground state.", "The gap of a halide in r²SCAN+rVV10 is typically 25 to 35% too narrow, by our tests."], "caution": "Some of these results are doubtful; see the notes after them.", "values": {"refractive_index_at_long_wavelengths": 1.74, "electronic_permittivity": 3.04, "refractive_index_at_589_nm": 1.78, "refractive_index_at_589_nm_by_polarisation": {"along a": 1.76, "along b": 1.78, "along c": 1.8}, "birefringence_at_long_wavelengths": 0.036, "birefringence_at_589_nm": 0.04, "abbe_number": 32, "onset_of_direct_absorption_at_1_per_μm_eV": 5.0, "onset_above_band_gap_eV": 0.32, "onset_of_direct_absorption_at_10_per_μm_eV": 6.04, "direct_absorption_at_589_nm_per_μm": 0, "efficiency_of_an_ideal_solar_cell_0.5_μm_thick_by_direct_absorption_percent": 0.0}, "structure": {"cell": {"a": 4.698, "b": 7.975, "c": 16.346}, "sites": [["K", "2a", 0, 0, 0], ["Ba", "4j", 0.5, 0, 0.3125], ["Br", "2d", 0.5, 0, 0.5], ["Br", "8l", 0, 0.2705, 0.3534]], "relaxed_in": "r²SCAN+rVV10", "starting_structure": "a guess, made by putting other elements into a known structure and scaling its cell"}, "ground_state": {"method": "r²SCAN+rVV10", "program": "dft", "energy_above_hull_meV_per_atom": 112, "magnetic_order": "none"}, "notes_on_the_results": {"notes": ["Every transition is moved up by 0.64 eV, which makes the least direct gap 4.68 eV, as in HSE06. That is also its band gap.", "The transition across r²SCAN+rVV10's least direct gap, at Γ, is weak: its Kane energy 2|p|²/m is 0.47 eV, as a mean over polarisations (1.4 along a, 0.00 along b and 0.00 along c). The first transition at that point whose mean Kane energy is 1 eV or more lies 0.73 eV higher.", "Direct absorption that is under 1 per μm, but can still matter in a thick piece, begins at the least direct gap of 4.68 eV.", "Some polarisation reaches 1 per μm at 4.79 eV, and at 5.05 eV all of them do, a spread of 0.26 eV. By axis, it is first reached at 4.79 eV along a, 4.98 eV along b and 5.05 eV along c.", "Up to 12 eV, the mean ε₂, smoothed by 0.1 eV, has a peak of 5.6 at 8.3 eV.", "Spin–orbit coupling, which is left out, narrows the band gap by 0.08 eV, and may move the onsets by as much."]}, "run_times": {"this_property": ["HSE06 single point with band energies (8 atoms, 16 k-points, bands at 3 k-points): 11 s on 16 vCPUs (Intel Xeon).", "r²SCAN+rVV10 single point with independent-particle optics (8 atoms, 72 k-points, 36-point k-mesh for the optics, 94 bands, k·p interpolation between the k-points): 52 s on 4 vCPUs (Intel Xeon).", "r²SCAN+rVV10 single point with independent-particle optics (8 atoms, 72 k-points, 1 k-point for the optics, 35 empty bands): 39 s on 4 vCPUs (Intel Xeon).", "Together these used 9.0 vCPU-minutes."]}}